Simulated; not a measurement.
{"formula": "Y2Pd6Si", "space_group": "Fm-3m", "property": "Bader charges", "method": {"name": "r²SCAN, with Bader's analysis of the density", "program": "our DFT code", "known_error": "In our tests on over 100 crystals, our DFT code's and VASP's mean charges of an element differed by 0.01 e in the median, and by about 0.3 e at most, in perchlorates, where our DFT code's match a calculation with all the electrons."}, "notes": ["A Bader charge is not an oxidation state: in a salt it's usually smaller, and in an alloy it also counts how the atoms share the space.", "Our own script averages the atoms' charges, and gives any maximum of the density on a bond between two like atoms of a non-metal or metalloid to those atoms.", "Electrons between the atoms, as in an electride, count as an atom's unless the density has a maximum there."], "values": {"mean_charges_e": {"Y": 1.84, "Pd": -0.81, "Si": 1.18}, "mean_basin_volumes_Å3": {"Y": 14.5, "Pd": 20.0, "Si": 9.2}}, "structure": {"cell": {"a": 8.59}, "sites": [["Y", "8c", 0.25, 0.25, 0.25], ["Pd", "24e", 0.2698, 0, 0], ["Si", "4a", 0, 0, 0]], "relaxed_in": "r²SCAN", "starting_structure": "a calculated one from the Alexandria database"}, "ground_state": {"method": "r²SCAN", "program": "our DFT code", "energy_above_hull_meV_per_atom": 51, "magnetic_order": "none"}, "notes_on_the_results": {"notes": ["The remaining notes are on the crystal's structure and ground state.", "Another structure of this formula, one built by analogy with a form of Ca₂Pd₆Si, in space group R-3m, lies 29 meV per atom below the crystal."]}, "run_times": {"this_property": ["Our DFT code, r²SCAN single point with Bader charges (9 atoms, 8×8×8 k-mesh): 19 s on 4 vCPUs (AMD EPYC)."]}}